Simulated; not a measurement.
{"formula": "Li14Mn2Se9", "space_group": "P-3", "property": "electric field gradients and quadrupole couplings", "method": {"name": "r²SCAN", "program": "dft", "known_error": "In our tests on 74 crystals, none a known magnet or with a U, 83 quadrupole couplings lay typically 10% from the measured ones, but small ones can be far off, and in four salts with nearly degenerate d orbitals Fe's Mössbauer splittings were mostly 1.6 to 3 times too large."}, "notes": ["The gradients are for atoms at rest. Vzz is the tensor's principal value of largest size. A coupling is the size of eQVzz/h, for the isotope's tabulated quadrupole moment Q (Stone, IAEA, INDC(NDS)-0833, 2021). A site's number counts its element's sites in the structure's order.", "The gradients are those of the magnetic state, whose order, uneven filling of the orbitals or slight distortion can give a site a gradient or an asymmetry that the structure's symmetry forbids. Where it makes a site's atoms differ, the largest is given. An NQR line leaves out the hyperfine field of that order, which would split it.", "The remaining notes are on the crystal's structure and ground state.", "r²SCAN can choose the wrong magnetic order, or give one to a crystal that really has none."], "caution": "The crystal's structure or ground state is in some doubt; see the notes after the results.", "structure": {"cell": {"a": 7.396, "c": 10.37}, "sites": [["Li", "2c", 0, 0, 0.2503], ["Li", "6g", 0.0179, 0.3442, 0.0884], ["Li", "6g", 0.0332, 0.6745, 0.4109], ["Mn", "2d", "1/3", "2/3", 0.7453], ["Se", "1a", 0, 0, 0], ["Se", "2d", "1/3", "2/3", 0.9882], ["Se", "6g", 0.0236, 0.6867, 0.6621]], "relaxed_in": "r²SCAN", "starting_structure": "a calculated one from the Alexandria database"}, "values": {"sites": {"Li1": {"Vzz_1e21_V_per_m2": -0.016, "asymmetry": 0.01, "isotope": "7Li", "quadrupole_coupling_size_MHz": 0.016, "highest_NQR_line_MHz": 0.008}, "Li2": {"Vzz_1e21_V_per_m2": 0.037, "asymmetry": 0.78, "isotope": "7Li", "quadrupole_coupling_size_MHz": 0.036, "highest_NQR_line_MHz": 0.02}, "Li3": {"Vzz_1e21_V_per_m2": -0.025, "asymmetry": 0.56, "isotope": "7Li", "quadrupole_coupling_size_MHz": 0.025, "highest_NQR_line_MHz": 0.013}, "Mn": {"Vzz_1e21_V_per_m2": -0.55, "asymmetry": 0.01, "Vzz_axis": "along c (towards a neighbouring Se)", "isotope": "55Mn", "quadrupole_coupling_size_MHz": 4.41, "highest_NQR_line_MHz": 1.32}, "Se1": {"Vzz_1e21_V_per_m2": -0.153, "asymmetry": 0.05}, "Se2": {"Vzz_1e21_V_per_m2": 2.57, "asymmetry": 0.01}, "Se3": {"Vzz_1e21_V_per_m2": 4.24, "asymmetry": 0.64}}}, "ground_state": {"method": "r²SCAN", "program": "dft", "energy_above_hull_meV_per_atom": 11, "magnetic_order": "antiferromagnetic"}, "notes_on_the_results": {"notes": ["By Löwdin's projections, Mn's d orbitals hold 5.41 electrons, and dxy + dx²−y² − (dxz + dyz)/2 − dz² is 0.00, with z along the axis of Vzz. These counts move charge from anions to cations, so they compare only between sites with like neighbours, and to about 0.03 electron. A positive imbalance makes Vzz more positive, but uneven p orbitals, which aren't counted, often outweigh it.", "The remaining notes are on the crystal's structure and ground state.", "Without a U, the gap in r²SCAN of a compound with moments on an open d shell can be several times too narrow."]}, "run_times": {"this_property": ["r²SCAN single point with electric field gradients (50 atoms, 48 k-points, spin-polarised): 2.3 min on 16 vCPUs (Intel Xeon).", "r²SCAN single point (50 atoms, 48 k-points, spin-polarised): 3.6 min on 16 vCPUs (Intel Xeon).", "Together these used 95 vCPU-minutes."]}}